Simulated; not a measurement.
{"material": "amorphous SiO₂/largely crystalline HfO₂ with an oxide layer of 50% Ba and 50% Sc", "family": "dipole layers between amorphous silica and largely crystalline hafnia", "design": {"dopant": "Sc", "codopant": "Ba", "share": 50}, "added_cations_1e14_per_cm2": {"Ba": 3.63, "Sc": 3.63}, "method": "Learned potentials made this structure. NEP89 quenched the two films, and PET-MAD relaxed them, and then, with every mass set to 25 u, melted the middle of the stack at 5000 K, held it at 3200 K for 4.5 ps, cooled it to 1400 K in 9 ps and then to 100 K, and relaxed it. r²SCAN at 500 eV (PAW, Γ point, dipole correction) then relaxed it for up to 12 steps, towards 0.12 eV/Å. Atoms tagged 0 stayed where the potentials put them, and those tagged 2 moved as one body. The undoped stacks' and crystalline oxides' values were calculated beforehand in the DFT code, with the same PAW files. A threshold shift is the vacuum step of a blank, which is the same stack with a layer of HfO₂, less this stack's.", "check_against_measurements": "This method missed its check: for six elements, differences between mean shifts were 0.32 V off, where 0.25 was allowed and predicting no change gives 0.44. That supports a large change's direction, and not its size. The other quantities are unchecked. No measured shift was compared for Ba. Measured with Sc alone, in other stacks: −0.05 V for a whole film of its oxide, with fixed charge taken out (Adachi et al., ECS Transactions 11(4), 157, 2007).", "limits": "There is no silicon channel, gate metal or fixed charge, and the layer was put at the interface by hand. The potentials have no explicit long-range electrostatics. PET-MAD's energies favour large dipoles more than r²SCAN's do, so it probably exaggerates differences between layers. The slab's free faces can set its gap. The melt's height is fixed by an assumed volume for each oxide, which the added thickness mostly repeats.", "note": "This is one small glass. Its step scatters from glass to glass by 0.6 to 1.2 V, depending on the layer, so only the mean of many is a prediction. A state's shares are as the DFT code divides it among the atoms, and another division would give other shares.", "zero_of_the_shifts": "The blank only adds HfO₂ to HfO₂, which should shift nothing, yet its vacuum step lies 0.26 ± 0.05 V from that of the stack with no layer, for an unknown cause. So the zero of these shifts is unsure by about that much, and those from the blank were mostly more negative than the measured ones.", "threshold_shift_of_all_cells_V": {"mean": -0.88, "standard_error": 0.081, "cells": 128, "mean_from_the_stack_with_no_layer": -0.615}, "r2SCAN": {"vacuum_step_hafnia_less_silica_eV": 0.012, "slab_gap_eV": 3.977, "highest_filled_state_shares": {"O": 0.95, "Si": 0.0, "Hf": 0.05, "Ba": 0.0, "Sc": 0.0}, "lowest_empty_state_shares": {"O": 0.6, "Si": 0.39, "Hf": 0.0, "Ba": 0.0, "Sc": 0.0}, "threshold_shift_V": -0.978, "largest_force_left_eV_per_angstrom": 0.071, "dopants": {"Ba": {"effective_coordination_number": 5.86, "oxygen_bond_angstrom": 2.717, "share_of_its_oxygens_on_Si": 0.57, "share_of_its_oxygens_on_Hf": 0.48}, "Sc": {"effective_coordination_number": 4.3, "oxygen_bond_angstrom": 2.009, "share_of_its_oxygens_on_Si": 0.62, "share_of_its_oxygens_on_Hf": 0.38}}, "Si_O_Si_bridges": 41, "oxygens_on_one_Si": 14, "O_O_bonds": 0}, "HSE06_on_that_structure": {"vacuum_step_hafnia_less_silica_eV": -0.064, "slab_gap_eV": 4.957}, "structure_from_the_learned_potentials": {"cell_angstrom": [10.5, 10.5, 29.0], "elements": "O Si Si Si O O O Si O O O O O O O Si O O Si Si O O Si O O Si O O Si O Si O Si O Si O O O Si O O O O O Si Si O O O Si O O O O Si O O Si O O O O O Si O Si O Si Si Si O O O O Hf O O O Hf Hf O Hf O Hf Hf O O Hf O O O O Hf O O O O Hf Hf O O O Hf O O Hf O O O O Hf O Hf Hf O O Hf Hf Hf O O O O O O O O O Hf O O Hf Hf Hf Hf O O O O Hf O O O O O O Ba Ba Ba O Sc Sc Sc O O O Ba Sc O O O O", "tags": "000101011001010100111011011100010111100000010000100101010111101011000101121212111112222212121112122222221121222112121211212212111121221211222111111111111111111111", "positions_angstrom": [[7.743, 0.365, 5.55], [9.655, 6.299, 8.169], [7.18, 1.645, 6.425], [8.373, 6.874, 11.033], [1.966, 5.513, 5.752], [2.856, 3.864, 9.765], [10.245, 7.582, 7.384], [2.191, 9.059, 10.307], [4.745, 4.295, 15.33], [6.762, 8.245, 5.356], [7.498, 1.3, 8.003], [9.736, 0.64, 10.28], [8.402, 5.485, 7.518], [8.231, 2.841, 10.311], [0.429, 5.288, 8.091], [7.886, 9.049, 15.668], [3.124, 0.401, 6.777], [3.268, 7.054, 7.515], [0.198, 8.112, 12.375], [6.159, 5.273, 12.152], [3.019, 3.294, 12.384], [9.973, 4.476, 5.799], [3.526, 4.26, 11.215], [3.017, 5.815, 11.416], [5.882, 6.712, 7.343], [1.486, 2.833, 12.801], [8.006, 1.093, 12.335], [7.28, 0.086, 10.147], [1.796, 0.036, 7.647], [5.55, 1.588, 6.226], [4.544, 6.226, 8.101], [1.037, 8.092, 10.928], [3.195, 3.532, 8.193], [9.217, 6.668, 9.648], [6.278, 3.95, 14.982], [7.374, 9.563, 14.184], [6.32, 2.36, 14.599], [1.057, 1.199, 8.541], [6.973, 10.341, 8.552], [4.412, 6.795, 5.216], [4.245, 4.676, 7.719], [9.366, 8.758, 5.365], [4.045, 2.17, 8.302], [5.158, 4.249, 11.364], [7.913, 9.271, 5.945], [8.308, 4.665, 6.121], [7.144, 5.593, 5.318], [2.264, 9.379, 8.692], [3.136, 5.72, 18.042], [2.872, 6.86, 5.937], [5.365, 10.351, 8.194], [4.788, 6.514, 9.652], [7.734, 9.245, 7.594], [1.873, 0.036, 10.873], [6.051, 6.814, 5.731], [0.956, 2.283, 11.268], [7.751, 3.126, 6.095], [8.304, 1.351, 10.728], [9.391, 2.212, 15.062], [1.045, 7.943, 13.722], [9.593, 6.841, 12.154], [1.903, 3.441, 7.181], [7.52, 5.514, 11.289], [0.908, 4.65, 6.658], [5.29, 6.698, 12.236], [4.15, 6.943, 11.079], [0.64, 10.018, 6.676], [0.274, 8.526, 6.184], [4.538, 0.976, 7.344], [0.787, 1.049, 10.214], [1.712, 7.989, 5.547], [9.753, 9.398, 12.465], [7.295, 4.281, 16.178], [2.128, 5.745, 21.962], [9.777, 2.268, 19.597], [10.101, 2.25, 21.756], [5.997, 0.613, 20.117], [2.129, 9.246, 21.965], [4.527, 2.254, 19.63], [4.51, 5.699, 19.666], [6.654, 4.849, 13.623], [9.779, 5.758, 19.607], [0.752, 0.486, 20.096], [3.594, 9.244, 23.362], [6.259, 0.501, 22.261], [7.374, 2.252, 21.963], [4.846, 5.75, 21.778], [6.259, 7.499, 22.261], [1.645, 1.788, 13.992], [4.889, 0.498, 23.735], [3.408, 3.966, 19.828], [7.705, 4.001, 23.779], [9.971, 9.252, 19.714], [3.097, 2.183, 18.031], [1.888, 7.485, 16.315], [7.371, 9.251, 21.966], [3.216, 9.21, 18.098], [3.594, 2.244, 23.363], [8.851, 2.249, 23.343], [10.144, 7.5, 23.71], [7.703, 0.502, 23.778], [10.1, 5.749, 21.756], [3.593, 5.744, 23.36], [4.846, 9.25, 21.779], [0.716, 7.479, 20.114], [1.986, 0.419, 18.369], [2.446, 7.494, 23.779], [8.715, 0.323, 19.531], [2.446, 3.994, 23.778], [4.89, 7.496, 23.736], [1.015, 0.495, 22.244], [0.595, 5.75, 18.122], [1.973, 7.458, 18.373], [1.014, 3.994, 22.241], [3.474, 0.479, 19.865], [2.446, 0.494, 23.784], [7.217, 4.038, 18.267], [8.851, 5.748, 23.343], [1.915, 4.0, 18.267], [5.97, 4.004, 20.023], [10.145, 3.996, 23.711], [8.358, 5.761, 18.096], [10.142, 0.499, 23.711], [4.89, 3.998, 23.737], [5.978, 7.426, 20.117], [4.847, 2.251, 21.78], [9.433, 8.582, 15.671], [5.778, 5.81, 18.064], [4.59, 9.237, 19.666], [3.459, 7.472, 19.871], [2.129, 2.243, 21.965], [7.061, 7.37, 18.333], [1.014, 7.496, 22.241], [8.85, 9.249, 23.343], [7.102, 0.674, 18.322], [7.373, 5.75, 21.964], [0.696, 3.948, 20.012], [8.687, 4.026, 19.838], [7.704, 7.499, 23.778], [6.259, 4.0, 22.262], [10.1, 9.249, 21.756], [0.548, 2.113, 18.056], [6.129, 9.286, 18.32], [1.539, 3.803, 16.262], [1.648, 0.299, 16.265], [3.586, 8.444, 10.906], [10.298, 5.514, 15.242], [10.075, 4.345, 10.776], [3.864, 1.941, 15.461], [8.688, 7.73, 19.522], [0.88, 8.968, 15.594], [7.907, 1.233, 14.476], [0.625, 2.06, 15.831], [0.613, 9.181, 18.092], [7.419, 8.108, 11.021], [7.714, 0.014, 16.438], [4.359, 6.658, 15.776], [7.859, 9.569, 12.243], [8.327, 2.33, 18.108], [6.991, 7.854, 16.302], [5.794, 2.234, 18.005], [0.558, 4.095, 13.103]]}, "structure_after_r2SCAN": {"cell_angstrom": [10.5, 10.5, 29.0], "elements": "O Si Si Si O O O Si O O O O O O O Si O O Si Si O O Si O O Si O O Si O Si O Si O Si O O O Si O O O O O Si Si O O O Si O O O O Si O O Si O O O O O Si O Si O Si Si Si O O O O Hf O O O Hf Hf O Hf O Hf Hf O O Hf O O O O Hf O O O O Hf Hf O O O Hf O O Hf O O O O Hf O Hf Hf O O Hf Hf Hf O O O O O O O O O Hf O O Hf Hf Hf Hf O O O O Hf O O O O O O Ba Ba Ba O Sc Sc Sc O O O Ba Sc O O O O", "tags": "000101011001010100111011011100010111100000010000100101010111101011000101121212111112222212121112122222221121222112121211212212111121221211222111111111111111111111", "positions_angstrom": [[7.743, 0.365, 5.55], [9.655, 6.299, 8.169], [7.18, 1.645, 6.425], [8.211, 6.848, 10.924], [1.966, 5.513, 5.752], [2.769, 3.862, 9.726], [10.245, 7.582, 7.384], [2.071, 9.02, 10.287], [4.441, 4.102, 14.927], [6.762, 8.245, 5.356], [7.498, 1.3, 8.003], [9.607, 0.793, 10.185], [8.402, 5.485, 7.518], [7.903, 2.842, 10.376], [0.429, 5.288, 8.091], [7.511, 8.726, 15.35], [3.124, 0.401, 6.777], [3.268, 7.054, 7.515], [0.023, 8.076, 12.193], [6.04, 5.188, 12.03], [2.833, 3.34, 12.383], [9.973, 4.476, 5.799], [3.378, 4.251, 11.191], [2.906, 5.816, 11.384], [5.882, 6.712, 7.343], [1.294, 2.818, 12.693], [7.891, 0.991, 12.316], [7.208, 0.061, 10.137], [1.796, 0.036, 7.647], [5.55, 1.588, 6.226], [4.544, 6.226, 8.101], [0.89, 8.01, 10.753], [3.195, 3.532, 8.193], [9.16, 6.664, 9.611], [5.972, 3.708, 14.686], [6.992, 9.334, 13.913], [5.978, 2.123, 14.285], [1.057, 1.199, 8.541], [6.973, 10.341, 8.552], [4.412, 6.795, 5.216], [4.245, 4.676, 7.719], [9.366, 8.758, 5.365], [4.045, 2.17, 8.302], [5.005, 4.195, 11.264], [7.913, 9.271, 5.945], [8.308, 4.665, 6.121], [7.144, 5.593, 5.318], [2.264, 9.379, 8.692], [2.666, 5.386, 17.745], [2.872, 6.86, 5.937], [5.365, 10.351, 8.194], [4.728, 6.538, 9.649], [7.734, 9.245, 7.594], [1.673, -0.031, 10.877], [6.051, 6.814, 5.731], [0.913, 2.332, 11.118], [7.751, 3.126, 6.095], [8.158, 1.361, 10.751], [9.036, 2.113, 14.892], [0.947, 7.998, 13.48], [9.397, 6.808, 12.073], [1.903, 3.441, 7.181], [7.362, 5.482, 11.135], [0.908, 4.65, 6.658], [5.192, 6.622, 12.214], [4.053, 6.93, 11.068], [0.64, 10.018, 6.676], [0.274, 8.526, 6.184], [4.538, 0.976, 7.344], [0.689, 1.048, 10.17], [1.712, 7.989, 5.547], [9.56, 9.349, 12.197], [6.938, 3.94, 15.936], [1.618, 5.392, 21.632], [9.306, 1.919, 19.274], [9.591, 1.897, 21.425], [5.509, 0.258, 19.787], [1.619, 8.893, 21.635], [4.052, 1.906, 19.309], [4.042, 5.364, 19.337], [6.574, 4.643, 13.439], [9.289, 5.424, 19.297], [0.265, 0.142, 19.763], [3.085, 8.891, 23.032], [5.749, 0.148, 21.93], [6.864, 1.9, 21.633], [4.336, 5.398, 21.448], [5.749, 7.146, 21.931], [1.38, 1.648, 13.755], [4.38, 0.145, 23.405], [2.936, 3.625, 19.526], [7.195, 3.648, 23.449], [9.494, 8.914, 19.383], [2.641, 1.847, 17.737], [1.381, 7.095, 16.043], [6.862, 8.898, 21.635], [2.74, 8.852, 17.77], [3.084, 1.891, 23.032], [8.341, 1.897, 23.013], [9.634, 7.147, 23.38], [7.193, 0.149, 23.448], [9.59, 5.396, 21.425], [3.083, 5.392, 23.03], [4.336, 8.897, 21.449], [0.214, 7.138, 19.783], [1.526, 0.082, 18.062], [1.936, 7.141, 23.448], [8.233, -0.026, 19.229], [1.937, 3.642, 23.448], [4.38, 7.143, 23.405], [0.505, 0.142, 21.913], [0.11, 5.386, 17.824], [1.492, 7.102, 18.078], [0.504, 3.642, 21.91], [2.993, 0.125, 19.546], [1.936, 0.141, 23.453], [6.755, 3.687, 17.99], [8.341, 5.396, 23.013], [1.459, 3.664, 18.0], [5.48, 3.651, 19.7], [9.635, 3.643, 23.381], [7.891, 5.422, 17.79], [9.632, 0.146, 23.381], [4.38, 3.645, 23.406], [5.494, 7.087, 19.774], [4.337, 1.898, 21.449], [9.04, 8.227, 15.264], [5.309, 5.466, 17.726], [4.111, 8.884, 19.332], [2.972, 7.131, 19.565], [1.619, 1.89, 21.634], [6.579, 7.028, 17.986], [0.504, 7.143, 21.91], [8.34, 8.896, 23.013], [6.633, 0.316, 18.032], [6.863, 5.397, 21.633], [0.202, 3.599, 19.709], [8.205, 3.683, 19.527], [7.194, 7.146, 23.447], [5.749, 3.647, 21.931], [9.59, 8.896, 21.425], [0.097, 1.792, 17.739], [5.634, 8.947, 17.957], [1.179, 3.516, 15.998], [1.259, 0.005, 15.967], [3.455, 8.426, 10.944], [9.617, 5.138, 15.208], [9.837, 4.27, 10.702], [3.551, 1.711, 15.24], [8.202, 7.418, 19.155], [0.491, 8.677, 15.382], [7.59, 1.033, 14.397], [0.298, 1.798, 15.553], [0.14, 8.854, 17.746], [7.231, 8.052, 10.787], [7.4, -0.338, 16.19], [3.804, 6.387, 15.432], [7.649, 9.485, 12.062], [7.853, 1.974, 17.811], [6.607, 7.53, 15.963], [5.325, 1.876, 17.668], [0.294, 4.02, 12.991]]}, "run_times": ["melt and quench of 2 cells with the learned potential PET-MAD, 64 runs (162 atoms): 1,989 to 7,762 s each on 4 vCPUs (AMD EPYC, Intel Xeon).", "r²SCAN relaxation, 128 runs (162 atoms): 109 to 644 s each on 16 vCPUs (AMD EPYC, Intel Xeon).", "HSE06 single point, 4 runs (162 atoms): 524 to 730 s each on 16 vCPUs (AMD EPYC)."]}